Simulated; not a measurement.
{"formula": "TaCoSi", "space_group": "Pnma", "property": "Seebeck coefficient against doping and temperature", "of": {"carriers": "holes"}, "method": {"name": "Boltzmann equation at a constant relaxation time, on HSE06's bands with spin–orbit coupling, as our own script fitted them to its levels and r²SCAN's", "program": "The DFT code and BoltzTraP2 26.3.1", "known_error": "In our tests on five undoped semimetals at 300 K, it had the wrong sign in two, and missed the measured coefficients by 8 to 79 μV/K, while it gave another, Fe₂VAl, a false gap of about 1 eV. In later tests with the DFT code on ScAs and WSi₂, whose bands overlap by over 1 eV, it had the right signs, and missed their small coefficients by up to 7 μV/K. Our only test on a doped crystal whose bands overlap by over 0.1 eV in r²SCAN was Cu₃SbSe₄, which is really a semiconductor, and there it missed measured coefficients by up to 370 μV/K."}, "notes": ["BoltzTraP2 interpolated the bands from 780 k-points that symmetry leaves distinct, and misses further points near the edges by about 3 meV.", "Each mass is that of one parabolic band with as many holes and the same conductivity or Seebeck coefficient. Those are of the holes alone, and count the undoped crystal's own among them.", "The values without an axis are for grains of all orientations side by side.", "While one sign of carrier conducts, the coefficient depends on how the relaxation time changes with energy, and not on its length. The second set of values has scattering in proportion to the density of states, which in doped crystals missed measurements by more, nearly always falling short, and sometimes had the wrong sign. Among undoped semimetals it had the measured sign in CoSi, NbP, NbAs, TaAs and ScAs, but on r²SCAN's bands not in Fe₂VAl.", "Doping only moves the Fermi level in the static crystal's bands, which is crude at 10²¹ per cm³. Phonon drag and polarons are left out, and whether the crystal can be so doped or so heated isn't calculated."], "caution": "Some of these results are doubtful; see the notes after them.", "structure": {"cell": {"a": 6.179, "b": 3.63, "c": 6.973}, "sites": [["Ta", "4c", 0.0193, 0.25, 0.1798], ["Co", "4c", 0.1404, 0.25, 0.564], ["Si", "4c", 0.2756, 0.25, 0.883]], "relaxed_in": "r²SCAN", "starting_structure": "a calculated one from the Materials Project"}, "values": {"net_doping_per_cm3": [1e+18, 1e+19, 1e+20, 1e+21], "seebeck_coefficient_microvolt_per_K": {"300 K": [10, 10, 12, 12], "600 K": [5, 6, 7, 16], "900 K": [-1, -1, 1, 14]}, "seebeck_coefficient_with_scattering_by_density_of_states_microvolt_per_K": {"300 K": [-2, -2, -1, -7], "600 K": [-15, -15, -15, -16], "900 K": [-24, -24, -23, -21]}, "seebeck_coefficient_by_axis_microvolt_per_K": {"a": {"300 K": [14, 14, 15, 10], "600 K": [10, 10, 11, 15], "900 K": [-2, -2, 0, 12]}, "b": {"300 K": [8, 9, 10, 11], "600 K": [0, 0, 2, 13], "900 K": [-7, -6, -5, 11]}, "c": {"300 K": [10, 10, 11, 16], "600 K": [10, 10, 12, 22], "900 K": [8, 8, 10, 21]}}, "conductivity_over_relaxation_time_1e18_per_ohm_m_s": {"300 K": [57, 57, 58, 68], "600 K": [61, 61, 61, 66], "900 K": [66, 66, 66, 68]}, "conductivity_over_relaxation_time_by_axis_1e18_per_ohm_m_s": {"a": {"300 K": [41, 41, 42, 48], "600 K": [43, 43, 43, 47], "900 K": [45, 45, 45, 47]}, "b": {"300 K": [78, 78, 79, 91], "600 K": [84, 84, 84, 89], "900 K": [91, 91, 91, 93]}, "c": {"300 K": [53, 53, 54, 63], "600 K": [57, 57, 57, 63], "900 K": [60, 60, 61, 64]}}, "undoped_seebeck_coefficient_microvolt_per_K": {"300 K": 10, "600 K": 5, "900 K": -1}, "undoped_seebeck_coefficient_with_scattering_by_density_of_states_microvolt_per_K": {"300 K": -2, "600 K": -15, "900 K": -24}, "undoped_seebeck_coefficient_by_axis_microvolt_per_K": {"a": {"300 K": 14, "600 K": 10, "900 K": -2}, "b": {"300 K": 8, "600 K": 0, "900 K": -7}, "c": {"300 K": 10, "600 K": 10, "900 K": 8}}, "undoped_conductivity_over_relaxation_time_1e18_per_ohm_m_s": {"300 K": 57, "600 K": 61, "900 K": 66}, "undoped_conductivity_over_relaxation_time_by_axis_1e18_per_ohm_m_s": {"a": {"300 K": 41, "600 K": 43, "900 K": 45}, "b": {"300 K": 78, "600 K": 84, "900 K": 91}, "c": {"300 K": 53, "600 K": 57, "900 K": 60}}, "undoped_carriers_of_each_sign_per_cm3": {"300 K": 7e+20, "600 K": 8.1e+20, "900 K": 9.8e+20}, "fermi_level_below_the_valence_band_top_eV": {"300 K": [0.32, 0.32, 0.33, 0.4], "600 K": [0.31, 0.31, 0.32, 0.39], "900 K": [0.3, 0.3, 0.31, 0.38]}, "conductivity_mass_in_electron_masses": {"300 K": [0.81, 0.81, 0.81, 0.91], "600 K": [0.89, 0.89, 0.9, 1.0], "900 K": [1.0, 1.0, 1.0, 1.2]}, "seebeck_mass_in_electron_masses": {"300 K": [1.6, 1.6, 1.7, 1.5], "600 K": [1.5, 1.5, 1.5, 1.5], "900 K": [1.5, 1.5, 1.5, 1.6]}, "highest_power_factor_over_relaxation_time_1e10_W_per_m_K2_s": {"300 K": 1.4, "600 K": 1.7, "900 K": 1.4}, "doping_at_that_power_factor_per_cm3": {"300 K": 5e+20, "600 K": 1e+21, "900 K": 1e+21}, "seebeck_coefficient_at_that_power_factor_microvolt_per_K": {"300 K": 15, "600 K": 16, "900 K": 14}, "overlap_of_these_bands_eV": 0.63}, "ground_state": {"method": "r²SCAN", "program": "dft", "energy_above_hull_meV_per_atom": 0, "magnetic_order": "none"}, "notes_on_the_results": {"notes": ["The bands are r²SCAN's, corrected by a fit to HSE06's own levels at 66 k-points. Near the edges the fit misses a point that is left out of it by about 21 meV, on average.", "The bands have an overlap of 0.63 eV, against an overlap of 0.32 eV in r²SCAN with spin–orbit coupling. A narrow gap or an overlap can change much with the method, and these results with it.", "Within 0.3 eV of their top, the valence bands have maxima at Γ (one valley) and at a point near k = (0.37, 0, 0) (2 valleys, 0.27 eV lower). Here k is in the reciprocal axes of the conventional cell. Valleys with a barrier of under 15 meV between them count as one.", "If the real crystal has a gap, even HSE06 may leave it too narrow or closed, since the structure was relaxed without one, which can move the bonds that set it.", "The undoped crystal's own electrons and holes change the coefficient by 10 μV/K or more up to 10²¹ per cm³ at 300 K, up to 10²¹ at 600 K and up to 10²¹ at 900 K, and the second set's often at heavier doping and lower temperature too. Those values, of which some even have their sign reversed, hang on the overlap, and on giving electrons and holes the same relaxation time.", "The undoped values hang on the overlap, and the coefficient above all on the assumption that electrons and holes have the same relaxation time. At 300 and 600 K the two sets disagree even in its sign, so the bands alone don't settle it.", "The highest power factor is sought among the dopings of 10¹⁷ to 10²¹ per cm³ that give the coefficient the carriers' own sign, and leave the Fermi level within 0.5 eV of the overlap. At 600 and 900 K it is still rising at one of those limits. At 300, 600 and 900 K its coefficient is under 100 μV/K in size, so the carriers' own conduction of heat would leave a poor thermoelectric."]}, "run_times": {"this_property": ["r²SCAN+SOC single point with band energies, 14 runs (12 atoms, 320 k-points): from 26 s (bands at 12 k-points) to 49 s (bands at 60 k-points) on 16 vCPUs (AMD EPYC), summing to 8.0 min.", "Gaussian-process model of a hybrid's correction to the bands, 5 runs: 2 to 3 s each on 4 vCPUs (Intel Xeon), summing to 14 s.", "HSE06+SOC single point with band energies, 5 runs (12 atoms, 45 k-points, light settings): from 7.8 min (bands at 12 k-points) to 14 min (bands at 9 k-points) on 16 vCPUs (AMD EPYC), summing to 49 min.", "BoltzTraP2, band interpolation and Boltzmann transport (12 atoms, 13 bands, 780 irreducible k-points): 32 s on 4 vCPUs (Intel Xeon).", "BoltzTraP2, band interpolation and search for valleys (12 atoms, 13 bands, 780 irreducible k-points): 23 s on 4 vCPUs (Intel Xeon).", "Together these used 15 vCPU-hours."]}}